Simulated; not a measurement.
{"material": "amorphous SiO₂/largely crystalline HfO₂ with an oxide layer of 75% Mg and 25% Ga", "family": "dipole layers between amorphous silica and largely crystalline hafnia", "design": {"dopant": "Ga", "codopant": "Mg", "share": 75}, "added_cations_1e14_per_cm2": {"Ga": 1.81, "Mg": 5.44}, "method": "Learned potentials made this structure. NEP89 quenched the two films, and PET-MAD relaxed them, and then, with every mass set to 25 u, melted the middle of the stack at 5000 K, held it at 3200 K for 4.5 ps, cooled it to 1400 K in 9 ps and then to 100 K, and relaxed it. r²SCAN at 500 eV (PAW, Γ point, dipole correction) then relaxed it for up to 12 steps, towards 0.12 eV/Å. Atoms tagged 0 stayed where the potentials put them, and those tagged 2 moved as one body. The undoped stacks' and crystalline oxides' values were calculated beforehand in the DFT code, with the same PAW files. A threshold shift is the vacuum step of a blank, which is the same stack with a layer of HfO₂, less this stack's.", "check_against_measurements": "This method missed its check: for six elements, differences between mean shifts were 0.32 V off, where 0.25 was allowed and predicting no change gives 0.44. That supports a large change's direction, and not its size. The other quantities are unchecked. No measured shift was compared for Ga.", "limits": "There is no silicon channel, gate metal or fixed charge, and the layer was put at the interface by hand. The potentials have no explicit long-range electrostatics. PET-MAD's energies favour large dipoles more than r²SCAN's do, so it probably exaggerates differences between layers. The slab's free faces can set its gap. The melt's height is fixed by an assumed volume for each oxide, which the added thickness mostly repeats.", "note": "This is one small glass. Its step scatters from glass to glass by 0.6 to 1.2 V, depending on the layer, so only the mean of many is a prediction. A state's shares are as the DFT code divides it among the atoms, and another division would give other shares.", "zero_of_the_shifts": "The blank only adds HfO₂ to HfO₂, which should shift nothing, yet its vacuum step lies 0.26 ± 0.05 V from that of the stack with no layer, for an unknown cause. So the zero of these shifts is unsure by about that much, and those from the blank were mostly more negative than the measured ones. This layer's mean shift is negative from the blank and positive from the stack with no layer, so the calculation doesn't show which way it moves a threshold.", "threshold_shift_of_all_cells_V": {"mean": -0.257, "standard_error": 0.077, "cells": 128, "mean_from_the_stack_with_no_layer": 0.007}, "r2SCAN": {"vacuum_step_hafnia_less_silica_eV": -1.528, "slab_gap_eV": 3.694, "highest_filled_state_shares": {"Si": 0.04, "O": 0.95, "Hf": 0.0, "Ga": 0.0, "Mg": 0.01}, "lowest_empty_state_shares": {"Si": 0.0, "O": 0.44, "Hf": 0.5, "Ga": 0.06, "Mg": 0.0}, "threshold_shift_V": 0.155, "largest_force_left_eV_per_angstrom": 0.72, "dopants": {"Ga": {"effective_coordination_number": 4.46, "oxygen_bond_angstrom": 1.907, "share_of_its_oxygens_on_Si": 0.44, "share_of_its_oxygens_on_Hf": 0.56}, "Mg": {"effective_coordination_number": 4.05, "oxygen_bond_angstrom": 2.013, "share_of_its_oxygens_on_Si": 0.62, "share_of_its_oxygens_on_Hf": 0.52}}, "Si_O_Si_bridges": 40, "oxygens_on_one_Si": 16, "O_O_bonds": 0}, "structure_from_the_learned_potentials": {"cell_angstrom": [10.5, 10.5, 28.0], "elements": "Si Si Si O Si O Si O O O O Si Si Si Si O O Si O Si Si O O Si O Si O O Si O O Si O Si O Si Si O Si Si Si O O O O O O O O Si O O O O Si O O O O O O O O O O O O O O O O O O Hf Hf O O O O O O O O O Hf O O O O O O O O Hf O O O Hf O Hf O O Hf O Hf Hf Hf O O O Hf O O Hf Hf O O Hf O O Hf Hf O O O Hf Hf O O Hf Hf O Hf O O O O Hf Hf O O Hf O O Ga Mg O Mg O O O Mg Ga O Mg O Mg O Mg O O", "tags": "10111100011101110101110110100110100001000111000001010100100100000101011121111211211122212221211122121122112222222211222211212111121121211212122111111111111111111", "positions_angstrom": [[3.072, 5.557, 11.179], [4.583, 10.281, 6.077], [5.779, 5.816, 10.843], [1.391, 9.691, 11.001], [10.099, 10.416, 15.375], [8.256, 3.783, 10.053], [7.96, 3.932, 8.463], [3.571, 0.845, 5.32], [2.392, 4.998, 7.582], [1.404, 1.609, 12.056], [5.899, 6.882, 9.647], [8.399, 0.684, 11.432], [2.43, 1.911, 5.836], [2.326, 0.463, 11.261], [4.61, 3.154, 10.387], [2.952, 0.885, 9.854], [4.439, 0.126, 7.68], [3.006, 2.772, 15.509], [9.932, 1.533, 7.336], [8.56, 5.052, 11.03], [0.093, 8.991, 11.641], [4.524, 6.1, 11.832], [4.771, 2.489, 8.858], [1.325, 6.728, 13.512], [5.62, 4.386, 10.208], [3.667, 1.329, 8.482], [0.644, 6.279, 9.035], [2.744, 3.464, 5.408], [8.448, 7.494, 6.634], [8.992, 0.788, 14.613], [3.354, 0.033, 12.455], [3.612, 7.319, 6.364], [3.0, 6.414, 9.787], [7.721, 10.218, 5.896], [0.664, 5.128, 5.716], [2.115, 6.365, 8.413], [6.062, 6.389, 8.103], [3.181, 3.979, 10.756], [2.249, 4.91, 5.957], [8.604, 1.15, 8.189], [9.87, 1.815, 5.732], [3.504, 2.01, 14.176], [9.955, 8.278, 10.378], [8.676, 6.201, 9.899], [9.361, 3.34, 5.394], [0.924, 1.578, 5.267], [7.606, 2.42, 8.004], [9.434, 7.773, 7.912], [8.337, 8.736, 5.594], [9.825, 7.132, 9.303], [4.711, 6.505, 7.243], [5.03, 2.22, 11.554], [7.852, 10.403, 7.508], [0.489, 7.956, 12.816], [9.651, 4.77, 6.138], [9.295, 4.494, 7.711], [9.619, 8.898, 15.391], [6.132, 10.405, 5.551], [3.072, 6.178, 5.308], [9.732, 4.724, 12.012], [4.128, 8.732, 5.778], [7.008, 7.414, 7.328], [8.808, 6.131, 5.804], [6.715, 4.896, 8.092], [2.352, 7.602, 7.374], [6.264, 0.799, 14.507], [8.712, 0.802, 5.152], [1.895, 5.801, 12.255], [2.51, 1.845, 7.464], [8.773, 0.834, 9.811], [7.14, 5.652, 11.78], [9.482, 10.075, 12.111], [8.735, 1.715, 22.774], [8.431, 6.813, 18.626], [8.645, 10.435, 18.49], [8.689, 2.077, 12.238], [4.897, 8.654, 19.214], [8.705, 3.466, 20.82], [0.255, 6.044, 14.571], [6.938, 3.028, 15.823], [1.05, 8.701, 22.848], [9.87, 6.765, 17.151], [10.045, 5.495, 19.255], [1.054, 10.368, 14.666], [4.859, 5.203, 21.304], [8.738, 8.707, 22.784], [8.702, 10.454, 20.828], [2.404, 8.362, 18.77], [5.979, 3.457, 21.008], [3.489, 1.708, 22.786], [8.708, 6.965, 20.818], [4.554, 1.659, 19.177], [0.735, 6.96, 21.018], [3.901, 3.514, 18.516], [7.459, 4.977, 18.278], [7.514, 8.657, 18.88], [3.491, 8.698, 22.774], [7.449, 6.956, 22.4], [2.012, 3.49, 18.203], [10.115, 5.211, 21.305], [4.746, 4.644, 16.982], [5.366, 5.819, 14.816], [7.444, 3.461, 22.4], [3.456, 6.937, 20.826], [0.86, 7.092, 18.58], [3.554, 10.32, 18.732], [10.115, 8.706, 21.317], [3.45, 10.46, 20.829], [3.45, 3.448, 20.82], [3.489, 5.194, 22.78], [10.116, 1.709, 21.312], [1.048, 1.709, 22.842], [1.046, 5.209, 22.838], [7.446, 10.458, 22.408], [6.066, 8.644, 17.459], [10.01, 8.576, 19.114], [0.727, 3.459, 21.022], [2.2, 10.455, 22.417], [6.3, 8.704, 22.832], [0.728, 10.456, 21.034], [8.586, 3.336, 18.657], [6.591, 4.974, 16.262], [6.294, 5.208, 22.829], [7.328, 10.151, 16.858], [8.736, 5.215, 22.771], [8.989, 7.049, 15.214], [6.052, 1.266, 16.424], [4.517, 7.361, 17.065], [7.462, 1.723, 18.239], [2.198, 6.951, 22.411], [3.627, 6.083, 15.753], [4.769, 10.22, 17.081], [4.858, 1.708, 21.31], [1.891, 0.556, 18.292], [6.296, 1.714, 22.833], [7.653, 7.915, 13.953], [10.022, 0.376, 16.978], [4.867, 8.702, 21.307], [0.784, 2.005, 17.641], [5.974, 10.458, 21.023], [9.867, 1.68, 19.199], [2.199, 3.455, 22.409], [5.981, 6.953, 21.009], [4.452, 5.351, 19.278], [2.171, 0.869, 13.74], [6.7, 6.321, 13.571], [7.018, 0.074, 11.999], [5.229, 0.814, 12.751], [2.616, 7.134, 14.385], [9.888, 3.558, 17.193], [4.095, 2.302, 16.652], [7.781, 9.835, 13.78], [3.807, 7.052, 18.813], [1.484, 2.224, 15.774], [0.772, 4.858, 16.281], [7.31, 7.071, 16.786], [7.823, 2.227, 14.133], [2.05, 6.126, 17.297], [10.411, 2.934, 12.006], [2.635, 4.346, 15.316], [7.97, 5.327, 14.792]]}, "structure_after_r2SCAN": {"cell_angstrom": [10.5, 10.5, 28.0], "elements": "Si Si Si O Si O Si O O O O Si Si Si Si O O Si O Si Si O O Si O Si O O Si O O Si O Si O Si Si O Si Si Si O O O O O O O O Si O O O O Si O O O O O O O O O O O O O O O O O O Hf Hf O O O O O O O O O Hf O O O O O O O O Hf O O O Hf O Hf O O Hf O Hf Hf Hf O O O Hf O O Hf Hf O O Hf O O Hf Hf O O O Hf Hf O O Hf Hf O Hf O O O O Hf Hf O O Hf O O Ga Mg O Mg O O O Mg Ga O Mg O Mg O Mg O O", "tags": "10111100011101110101110110100110100001000111000001010100100100000101011121111211211122212221211122121122112222222211222211212111121121211212122111111111111111111", "positions_angstrom": [[3.17, 5.625, 11.126], [4.583, 10.281, 6.077], [5.882, 5.799, 10.875], [1.737, 9.672, 11.328], [10.662, 11.033, 15.208], [8.339, 3.891, 10.031], [7.96, 3.932, 8.463], [3.571, 0.845, 5.32], [2.392, 4.998, 7.582], [1.77, 1.707, 12.185], [5.993, 6.859, 9.663], [8.506, 0.753, 11.367], [2.43, 1.911, 5.836], [2.64, 0.509, 11.401], [4.643, 3.186, 10.356], [3.009, 0.838, 9.875], [4.439, 0.126, 7.68], [3.668, 3.206, 15.345], [9.932, 1.533, 7.336], [8.708, 5.044, 11.102], [0.277, 9.1, 11.663], [4.601, 6.12, 11.802], [4.771, 2.489, 8.858], [1.679, 6.947, 13.464], [5.709, 4.375, 10.232], [3.667, 1.329, 8.482], [0.651, 6.266, 9.015], [2.744, 3.464, 5.408], [8.448, 7.494, 6.634], [10.024, 1.772, 14.393], [3.735, 0.168, 12.565], [3.612, 7.319, 6.364], [3.041, 6.471, 9.746], [7.721, 10.218, 5.896], [0.664, 5.128, 5.716], [2.115, 6.365, 8.413], [6.062, 6.389, 8.103], [3.236, 4.045, 10.726], [2.249, 4.91, 5.957], [8.604, 1.15, 8.189], [9.87, 1.815, 5.732], [4.155, 2.259, 14.118], [10.286, 8.482, 10.26], [8.893, 6.365, 10.183], [9.361, 3.34, 5.394], [0.924, 1.578, 5.267], [7.606, 2.42, 8.004], [9.434, 7.773, 7.912], [8.337, 8.736, 5.594], [9.926, 7.235, 9.333], [4.711, 6.505, 7.243], [5.051, 2.212, 11.479], [7.852, 10.403, 7.508], [0.465, 8.014, 12.921], [9.651, 4.77, 6.138], [9.295, 4.494, 7.711], [9.716, 9.714, 15.058], [6.132, 10.405, 5.551], [3.072, 6.178, 5.308], [9.771, 4.589, 12.174], [4.128, 8.732, 5.778], [7.008, 7.414, 7.328], [8.808, 6.131, 5.804], [6.715, 4.896, 8.092], [2.352, 7.602, 7.374], [6.955, 1.27, 14.503], [8.712, 0.802, 5.152], [2.006, 5.968, 12.196], [2.51, 1.845, 7.464], [8.818, 0.827, 9.764], [7.239, 5.625, 11.812], [9.695, 10.244, 12.057], [9.404, 2.324, 22.603], [9.053, 7.409, 18.447], [9.28, 10.957, 18.403], [8.788, 2.135, 12.134], [5.532, 9.244, 19.043], [9.373, 4.075, 20.649], [0.797, 6.322, 14.686], [7.505, 3.599, 15.718], [1.719, 9.31, 22.677], [10.448, 7.648, 16.955], [10.725, 6.163, 19.038], [1.671, 10.57, 14.783], [5.528, 5.812, 21.133], [9.407, 9.316, 22.613], [9.371, 11.063, 20.657], [3.049, 8.972, 18.574], [6.648, 4.065, 20.837], [4.158, 2.316, 22.615], [9.376, 7.574, 20.648], [5.219, 2.256, 18.992], [1.403, 7.568, 20.848], [4.486, 4.102, 18.354], [8.118, 5.558, 18.131], [8.121, 9.198, 18.747], [4.159, 9.307, 22.603], [8.117, 7.565, 22.229], [2.606, 4.055, 17.924], [10.784, 5.82, 21.134], [5.319, 5.221, 16.838], [5.942, 6.367, 14.671], [8.112, 4.07, 22.229], [4.124, 7.546, 20.655], [1.463, 7.762, 18.328], [4.183, 10.909, 18.566], [10.784, 9.315, 21.146], [4.118, 11.069, 20.658], [4.119, 4.056, 20.649], [4.157, 5.803, 22.609], [10.784, 2.318, 21.141], [1.717, 2.318, 22.672], [1.714, 5.818, 22.667], [8.115, 11.067, 22.237], [6.669, 9.202, 17.295], [10.647, 9.264, 18.985], [1.396, 4.068, 20.851], [2.868, 11.063, 22.247], [6.968, 9.313, 22.661], [1.397, 11.065, 20.863], [9.22, 3.895, 18.504], [7.179, 5.567, 16.151], [6.963, 5.816, 22.658], [7.927, 10.744, 16.818], [9.404, 5.824, 22.6], [9.594, 7.634, 14.956], [6.672, 1.857, 16.416], [5.094, 7.929, 16.858], [8.062, 2.324, 18.14], [2.867, 7.56, 22.24], [4.194, 6.611, 15.545], [5.36, 10.773, 16.906], [5.527, 2.317, 21.139], [2.522, 1.185, 18.234], [6.965, 2.323, 22.662], [8.168, 8.299, 13.739], [10.587, 0.904, 16.837], [5.535, 9.311, 21.136], [1.383, 2.502, 17.453], [6.643, 11.066, 20.853], [10.504, 2.255, 19.043], [2.868, 4.064, 22.238], [6.649, 7.562, 20.838], [5.071, 5.94, 19.116], [2.688, 1.188, 13.824], [7.287, 6.703, 13.408], [7.182, 0.115, 12.004], [5.577, 1.078, 12.843], [3.049, 7.482, 14.117], [10.52, 4.074, 17.048], [4.733, 2.852, 16.537], [8.177, 10.209, 13.769], [4.427, 7.634, 18.628], [2.156, 2.609, 15.583], [1.484, 5.262, 16.24], [7.889, 7.637, 16.635], [8.321, 2.718, 14.042], [2.648, 6.708, 17.108], [10.61, 2.802, 12.329], [3.316, 4.777, 15.116], [8.571, 5.896, 14.728]]}, "run_times": ["melt and quench of 2 cells with the learned potential PET-MAD, 64 runs (161 atoms): 2,047 to 5,762 s each on 4 vCPUs (AMD EPYC, Intel Xeon).", "r²SCAN relaxation, 128 runs (161 atoms): 95 to 1,109 s each on 16 vCPUs (AMD EPYC, Intel Xeon).", "HSE06 single point, 4 runs (161 atoms): 437 to 727 s each on 16 vCPUs (AMD EPYC, Intel Xeon)."]}